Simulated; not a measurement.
{"formula": "Rb2ZnCl4", "space_group": "Pnma", "property": "spin–orbit splittings at the band edges", "method": {"name": "r²SCAN with spin–orbit coupling", "program": "dft", "known_error": "In our tests on 11 semiconductors with no atom heavier than tellurium, r²SCAN's split-off energies were typically 5% under the measured ones (in Carrier and Wei, arXiv:cond-mat/0403409), while its gaps are usually too narrow, and its spin splittings have had only one test against measurement (Sakano et al., arXiv:1205.3005)."}, "notes": ["The bands, and so the gap, were made self-consistent with spin–orbit coupling, with no atom moved.", "The crystal has an inversion, which with time reversal keeps every level twofold, so no band's spins are split.", "The remaining notes are on the crystal's structure and ground state.", "The gap of a halide in r²SCAN+rVV10 is typically 25 to 35% too narrow, by our tests."], "values": {"r²SCAN_gap_without_the_coupling_eV": 5.23, "r²SCAN_gap_with_the_coupling_eV": 5.23, "valence_top_at": "Γ", "conduction_bottom_at": "Γ", "valence_spin_splitting_meV": 0, "valence_spin_splitting_coefficient_α_eV_Å": 0, "conduction_spin_splitting_meV": 0, "conduction_spin_splitting_coefficient_α_eV_Å": 0}, "structure": {"cell": {"a": 9.227, "b": 7.094, "c": 12.514}, "sites": [["Rb", "4c", 0.0199, 0.25, 0.1743], ["Rb", "4c", 0.3728, 0.25, 0.9134], ["Zn", "4c", 0.2737, 0.25, 0.5766], ["Cl", "4c", 0.0163, 0.25, 0.9088], ["Cl", "4c", 0.1851, 0.25, 0.4077], ["Cl", "8d", 0.1758, 0.5061, 0.6543]], "relaxed_in": "r²SCAN+rVV10", "starting_structure": "a calculated one from the Materials Project"}, "ground_state": {"method": "r²SCAN+rVV10", "program": "dft", "energy_above_hull_meV_per_atom": 0, "magnetic_order": "none"}, "notes_on_the_results": {"notes": ["Without the coupling, neither edge is a threefold level that lies clear of the other bands, so no split-off energy is given.", "The remaining notes are on the crystal's structure and ground state.", "The crystal's relaxation began in space group Pna2_1 with 28 atoms in the primitive cell, and ended within 0.03 Å of the higher symmetry of space group Pnma."]}, "run_times": {"this_property": ["r²SCAN single point (28 atoms, 12 k-points): 17 s on 4 vCPUs (AMD EPYC).", "r²SCAN single point (28 atoms, 48 k-points): 19 s on 16 vCPUs (AMD EPYC).", "r²SCAN single point with band energies (28 atoms, 12 k-points, bands at 44 k-points): 29 s on 16 vCPUs (AMD EPYC).", "r²SCAN single point with band energies (28 atoms, 12 k-points, bands at 4 k-points): 28 s on 4 vCPUs (AMD EPYC).", "r²SCAN+SOC single point with band energies (28 atoms, 12 k-points, with a search for the band edges over many further k-points): 43 s on 16 vCPUs (AMD EPYC).", "Together these used 27 vCPU-minutes."]}}